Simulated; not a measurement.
{"formula": "Cu2MgSnTe4", "space_group": "I-42m", "property": "point defect", "of": {"defect": "Sb on Sn's site"}, "method": {"name": "HSE06 supercell at one k-point, with the atoms held where r²SCAN+rVV10 left them after a search in PBEsol, and corrected for its size", "program": "VASP 6.6.1, with our DFT code for the band gap and the permittivities, our DFT code for the step to the valence-band top, and pydefect 0.10.1 for the correction", "known_error": "Twenty donors' levels were 0.13 eV from measured ones on average, but the eight deeper than 0.1 eV were 0.3 off and the worst 1.2. Any check of this hybrid's levels against measurement, here or in the notes, used r²SCAN's step from the supercell's highest filled level to the valence-band top. None was repeated with the hybrid's own step, which is used here. That step is calculated in our DFT code, and is taken to be the same in VASP."}, "notes": ["Charges from +1 to −1 were calculated, in a supercell of 48 atoms whose images lie 11.6 Å apart. There, at one mean-value k-point, away from Γ, VASP relaxed eleven defect structures with PBEsol, and then, with r²SCAN+rVV10, the best at each charge that the defect held. A relaxation stops, often at its first step in the second functional, once it is predicted to gain under 4 meV more in the first or 8 meV in the second, and that gain is counted. One that runs out of steps may have up to 50 meV left. The size correction (after Kumagai and Oba) uses a static permittivity of 11.1 to 12.1 by axis, from our DFT code's perturbation theory with r²SCAN. That functional gives this crystal a direct gap of only 0.41 eV, so the permittivity is a rough one, from a coarse k-mesh that avoids the points of high symmetry.", "Only the nearest neighbours are listed, so longer bonds may be left out.", "The remaining notes are on the crystal's structure and ground state.", "The ground state's two gaps alone don't show whether spin–orbit coupling has inverted the bands.", "r²SCAN+rVV10 puts Cu's and Ag's filled d levels too high, so such a compound's gap is typically 0.6 to 1.1 eV too narrow, and can close.", "With spin–orbit coupling a gap in r²SCAN+rVV10 is usually too narrow, unless the bands are inverted, so it needn't be nearer the real one than the gap without."], "caution": "Some of these results are doubtful; see the notes after them.", "values": {"host_band_gap_eV": 0.93, "stable_charges": [1, 0, -1], "transition_levels": [{"charges": "+1/0", "above_valence_band_eV": 0.36, "below_conduction_band_eV": 0.57}, {"charges": "0/-1", "above_valence_band_eV": 0.84, "below_conduction_band_eV": 0.09}]}, "structure": {"cell": {"a": 6.197, "c": 12.299}, "sites": [["Cu", "4d", 0, 0.5, 0.25], ["Mg", "2a", 0, 0, 0], ["Sn", "2b", 0, 0, 0.5], ["Te", "8i", 0.2497, 0.2497, 0.1405]], "relaxed_in": "r²SCAN+rVV10", "starting_structure": "a calculated one from the Open Quantum Materials Database"}, "ground_state": {"method": "r²SCAN+rVV10", "program": "our DFT code", "energy_above_hull_meV_per_atom": 28, "magnetic_order": "none"}, "notes_on_the_results": {"notes": ["VASP then ran HSE06 on three of the defect's structures and on the perfect cell, with the atoms held. Those are the states that were stable in r²SCAN or might become so, and the hybrid hasn't tested any other charge. The valence-band top is the perfect cell's highest level, moved by HSE06's own step from its k-point to the true top, and the gap of 0.9 eV is HSE06's by our DFT code. These values leave out spin–orbit coupling, which narrows the ground state's gap by 0.16 eV. The step from the perfect cell's highest filled level to the valence-band top is 0.16 eV, by two HSE06 runs in our DFT code on r²SCAN+rVV10's structures: the perfect supercell at its one k-point, and the crystal's own cell on a k-mesh. Having only one k-point shifts that level, usually downwards through the exact exchange, and counting the step from it cancels that error.", "As the Fermi level rises through the gap, the defect's charge goes from +1 to 0, then −1. (+1/0) lies 0.36 eV above the valence-band top and 0.57 eV below the conduction-band bottom. (0/−1) lies 0.84 eV above the valence-band top and 0.09 eV below the conduction-band bottom.", "Counting from the valence-band top, the study from r²SCAN+rVV10's energies, in the same gap, has (+1/0) at 0.41 eV; (0/−1) at 0.84 eV.", "At a charge of +1, it has 4 Te at 2.82 Å, where Sn had 4 Te at 2.79 Å. At a charge of 0, with one unpaired electron and 73% of the atoms' spin on four Te and one Sb, it has 4 Te at 2.88 Å, where Sn had 4 Te at 2.79 Å. At a charge of −1, it has 4 Te at 2.94 to 2.98 Å, where Sn had 4 Te at 2.79 Å.", "Not every starting structure settled in the search for a distortion that traps an electron at a charge of +1, so a lower state at a charge of 0 may have been missed.", "The level (0/−1) lies so near the conduction-band bottom that the charge −1 may not be stable."]}, "run_times": {"this_property": ["Our DFT code, r²SCAN single point, 2 runs (8 atoms): 11 s (144 k-points) and 16 s (36 k-points) on 4 vCPUs (AMD EPYC).", "Our DFT code, r²SCAN single point with band energies, 3 runs (8 atoms): from 10 s (75 k-points, bands at 4 k-points) to 23 s (5×5×5 k-mesh, bands at 61 k-points) on 4 vCPUs (AMD EPYC), summing to 47 s.", "Our DFT code, HSE06 single point with band energies (8 atoms, 75 k-points, bands at 2 k-points): 76 s on 16 vCPUs (AMD EPYC).", "Our DFT code, HSE06 single point (8 atoms, 75 k-points): 31 s on 16 vCPUs (AMD EPYC).", "Our DFT code, r²SCAN DFPT permittivity and Born charges with their ground state (8 atoms, 32 k-points): 6.8 min on 4 vCPUs (AMD EPYC).", "Our DFT code, r²SCAN DFPT Γ-point phonons with their ground state (8 atoms, 32 k-points): 30 min on 4 vCPUs (AMD EPYC).", "pydefect, finite-size charge corrections, 12 runs: 2 to 3 s each on 4 vCPUs (AMD EPYC), summing to 28 s.", "Our DFT code, HSE06 single point of the perfect supercell for the step to the valence-band top (48 atoms, 1 k-point): 64 s on 16 vCPUs (Intel Xeon).", "Our DFT code, HSE06 single point with band edges for the step to the valence-band top (8 atoms, 100 k-points): 2.4 min on 16 vCPUs (Intel Xeon).", "Its runs, timed or not, include those on the perfect crystal, and the semilocal search for the defect's structures."]}}